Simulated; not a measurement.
{"formula": "SrY2S4", "space_group": "Pnma", "property": "relaxed structure and formation energy", "method": {"name": "r²SCAN", "program": "dft", "known_error": "On compounds other than oxides and halides in our tests, it missed measured formation enthalpies by 0.06 eV per atom and volumes by 1.6% on average. Its competing phases and elements may have used any of our builds. Put on one zero, their energies agreed within 0.13 meV per atom in nine of ten, but about one magnetic run in fifty ended in another state."}, "notes": ["A learned potential took the relaxation's first steps, and DFT finished it. No distortion of lower symmetry was looked for, except any that an order of spins or orbitals brings, so the crystal may be unstable against one.", "The hull is built from a list of measured and predicted phases of these elements, in the same method. Most of those were relaxed by a learned potential and then loosely by DFT, which in a few left the potential's cell as it was.", "In our tests the cohesive energies of 22 transition metals missed by 0.4 eV per atom on average, and a compound carries its elements' errors in proportion.", "A label such as Y1 counts that element's sites, in the structure's order.", "The formation energy is relative to fcc Sr (ferromagnetic in r²SCAN, unlike the real metal; the moments lower that metal by about 8 meV per Sr atom), hcp Y (ferromagnetic in r²SCAN, unlike the real metal; the moments lower that metal by about 40 meV per Y atom) and orthorhombic S₈.", "The gap in r²SCAN is typically 20 to 30% too narrow, by our tests."], "values": {"formation_energy_eV_per_atom": -2.462, "energy_above_hull_meV_per_atom": 0, "cohesive_energy_eV_per_atom": 5.58, "band_gap_eV": 2.23, "gap_is_direct": true, "least_direct_gap_eV": 2.23, "density_g_per_cm3": 3.79, "volume_Å3_per_atom": 24.63, "magnetic_order": "none", "dimensions_of_bonding": 3, "is_polar": false, "nearest_neighbours_Å": {"Y–S": 2.68, "Sr–S": 3.09}, "neighbours": {"Sr": "8 S at 3.09 to 3.32 Å", "Y1 and Y2": "6 S at 2.68 to 2.77 Å [YS₆ octahedron, angles 84 to 106°]", "S1, S2 and S3": "3 Y at 2.72 to 2.77 Å and 2 Sr at 3.09 to 3.11 Å", "S4": "3 Y (2 at 2.68 and 1 at 2.72 Å) and 2 Sr at 3.29 and 3.32 Å"}, "shortest_distances_of_other_pairs_Å": {"Sr–Y": 3.89, "Sr–Sr": 3.99, "Y–Y": 3.99}, "lowest_mixture_of_other_formulas": [{"formula": "Y2S3", "space_group": "Ia-3", "share_of_atoms": 0.714, "formation_energy_eV_per_atom": -2.408, "structure_is_by_analogy": true}, {"formula": "SrS", "space_group": "Fm-3m", "share_of_atoms": 0.286, "formation_energy_eV_per_atom": -2.464, "structure_is_from": "the Materials Project"}], "energy_above_that_mixture_meV_per_atom": -37}, "measured": ["Measured: band gap 3.1 eV (orthorhombic).", "Measured: density 3.82 g/cm³ (orthorhombic, X-ray density)."], "structure": {"cell": {"a": 12.039, "b": 3.992, "c": 14.347}, "sites": [["Sr", "4c", 0.2419, 0.25, 0.162], ["Y", "4c", 0.0666, 0.25, 0.3894], ["Y", "4c", 0.0817, 0.25, 0.8994], ["S", "4c", 0.0866, 0.25, 0.578], ["S", "4c", 0.2933, 0.25, 0.8257], ["S", "4c", 0.3707, 0.25, 0.5275], ["S", "4c", 0.4763, 0.25, 0.2842]], "relaxed_in": "r²SCAN", "before_relaxation": {"source": "a calculated one from the Materials Project", "space_group": "Pnma", "cell": {"a": 12.023, "b": 3.993, "c": 14.353}, "sites": [["Sr", "4c", 0.2424, 0.25, 0.1618], ["Y", "4c", 0.0677, 0.25, 0.3896], ["Y", "4c", 0.0808, 0.25, 0.899], ["S", "4c", 0.0857, 0.25, 0.5783], ["S", "4c", 0.2924, 0.25, 0.8256], ["S", "4c", 0.3702, 0.25, 0.5267], ["S", "4c", 0.4776, 0.25, 0.2841]]}}, "notes_on_the_results": {"notes": ["Through its 8 S, Sr shares faces with 2 Sr and 2 Y, edges with 5 Y, and corners with 2 Sr and 8 Y. Through its 6 S, Y1 shares faces with 2 Sr, edges with 4 Y, and corners with 6 Sr and 4 Y (Y–S–Y 116 to 132°). Through its 6 S, Y2 shares edges with 5 Sr and 4 Y, and corners with 2 Sr and 4 Y (Y–S–Y 116 to 132°).", "The Y₂S₃ in the mixture lies 9 meV per atom below a measured form, which is in space group P2_1/m (COD 4030479).", "Learned potentials relaxed some other structures of this formula and put them higher, and DFT didn't calculate them. The nearest is in space group I-42d, and is estimated to lie about 80 meV per atom higher.", "The relaxed crystal is itself among the listed phases, one from the Materials Project, and the Materials Project or the COD lists a sample in its space group.", "No moments survive from a start with parallel spins.", "The band gap is direct, at Γ."]}, "run_times": {"relaxation_and_ground_state": ["r²SCAN single point (28 atoms, 12 k-points, spin-polarised): 32 s on 4 vCPUs (AMD EPYC).", "r²SCAN single point (28 atoms, 56 k-points): 13 s on 16 vCPUs (AMD EPYC).", "r²SCAN relaxation (28 atoms, 12 k-points, 5 steps): 11 s on 16 vCPUs (AMD EPYC).", "r²SCAN single point with band energies (28 atoms, 12 k-points, bands at 45 k-points): 19 s on 16 vCPUs (AMD EPYC).", "r²SCAN single point with band energies (28 atoms, 12 k-points, bands at 4 k-points): 15 s on 4 vCPUs (AMD EPYC).", "Together these used 15 vCPU-minutes."]}}